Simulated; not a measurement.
{"material": "Pbcn FeAl₃Si₂(001) on P4/mmm BaNb₄O₆(001)", "family": "joints between two conductors", "design": {"substrate": "BaNb4O6", "film": "FeAl3Si2", "fit": 1}, "method": "One abrupt interface between two stoichiometric slabs in vacuum, at 0 K, with the film strained to the substrate. Indices are on the axes of each space group's standard setting. Each crystal was relaxed beforehand in r²SCAN+rVV10 in VASP. The learned potential PET-MAD ranked its faces and endings, and with D3 chose the arrangement, and but for magnetic metals and some other magnets set the film's thinning and inner displacements and each slab's far face, which DFT holds as they are. r²SCAN+rVV10 in our DFT code (PAW, 480 eV, dipole correction) relaxed up to 6 Å on each side of the interface, and the same atoms of each slab alone, for up to three pairs of endings. The values are those of the pair with the highest work of separation less the cost of its two cuts, which is the potential's less what the bare slabs gain in DFT.", "check_against_measurements": {"summary": "The works were compared with published values for 30 pairs. The 6 pairs of solid elements, whose values rest on estimated surface energies, were 0.27 J/m² off (root mean square), but the 24 of a metal on a carbide, nitride or boride, mostly measured as liquid drops and then raised by 28% (the median by which the solid metals' calculated surface energies exceed their liquids' measured surface tensions), were 1.3 J/m² too high on average, and their differences hardly beat predicting none (1.15 against 1.26 J/m²). The work functions of 41 faces, nearly all of elements, were 0.31 eV off, and 0.11 eV too low on average. Works between other compounds, and the distance, are unchecked. About a fifth of the library was added after this comparison: most of its magnets, ordered alloys and semimetals, every crystal of over 24 atoms, and those with Pr, Nd or a noble gas.", "properties": {"work of separation": {"bar": "missed, with an error in a change of 1.18 J/m², against a bar of 0.45 and 1.44 for predicting no change", "least_change_taken_as_resolved": "1.45 J/m²"}, "contact potential": {"bar": "missed, with an error in a change of 0.41 eV, against a bar of 0.30 and 0.82 for predicting no change", "least_change_taken_as_resolved": "0.45 eV"}}}, "warnings": ["Nothing tests how far the two crystals would react in time, or whether this interface could be grown. Other faces, endings or oxygen contents can give very different values."], "substrate": {"formula": "BaNb4O6", "space_group": "P4/mmm", "lattice_lengths_A": [4.181, 4.181, 8.195], "face": "(001)", "cells_in_the_ending": 1, "outer_planes_before_relaxing": "BaO, NbO₂ at 2.0 Å", "on_the_relaxed_bare_face": "each element's outermost atom lies at a depth of 0.0 Å for O, 0.1 Å for Ba and 2.0 Å for Nb", "bare_work_function_eV": 1.13}, "film": {"formula": "FeAl3Si2", "space_group": "Pbcn", "lattice_lengths_A": [6.012, 6.014, 9.382], "face": "(001)", "cells_in_the_ending": 1, "outer_planes_before_relaxing": "Al₂, Al₂Si₂ at 1.4 Å, Fe₂ at 2.3 Å", "on_the_relaxed_bare_face": "each element's outermost atom lies at a depth of 0.0 Å for Al, 1.6 Å for Si and 2.5 Å for Fe", "note": "The lattice lengths are the unstrained crystal's, and the bare levels the strained film's.", "bare_work_function_eV": 4.7}, "fit": "1 cell of FeAl₃Si₂(001) on 2 of BaNb₄O₆(001), with [010] along [110], in 35.0 Å² and 80 atoms; the film is strained by −1.7% and −1.7% in the plane and +0.9% along its normal", "values": {"work_of_separation_J_per_m2": 2.27, "shortest_distance_across_A": 1.77, "contact_potential_eV": 3.57}, "standard_errors": {"work_of_separation_J_per_m2": 0.23, "contact_potential_eV": 1.25, "shortest_distance_across_A": 0.06}, "definitions": {"work_of_separation_J_per_m2": "The energy to part the interface into two relaxed slabs, with the film still strained.", "shortest_distance_across_A": "The shortest distance between an atom of the substrate and one of the film.", "contact_potential_eV": "The film's work function less the substrate's, on the bare faces that join.", "standard_errors": "Rough allowances for tied endings, a field in a slab, charge in r²SCAN's bands or a semimetal's gap on the k-mesh. They aren't statistical, and leave out the method's own error."}, "search": ["the learned potential PET-MAD, with D3's dispersion, relaxed 48 placings of 6 pairs of endings, and has a work of separation of 2.37 J/m² for this one", "BaNb₄O₆ ends, before relaxing and in one cell of its face, in BaO, NbO₂ at 2.0 Å", "FeAl₃Si₂ ends, before relaxing and in one cell of its face, in Al₂, Al₂Si₂ at 1.4 Å, Fe₂ at 2.3 Å"], "other_endings": ["in the same DFT with BaNb₄O₆ ending in NbO₂, Nb₂O at 2.1 Å and FeAl₃Si₂ ending in Al, Al₂Si₂ at 1.4 Å, Fe₂ at 2.3 Å (the cut goes through a plane of Al₂, and leaves it partly filled, with Al), which ranks 0.34 J/m² behind: contact potential +1.59 eV and work of separation 1.97 J/m², with a bare work function of 3.15 eV for BaNb₄O₆, a bare work function of 4.74 eV for FeAl₃Si₂ and Al–O nearest across (its joined cell's furthest atom, of Al, moved 0.38 Å)", "in the same DFT with BaNb₄O₆ ending in NbO₂, Nb₂O at 2.1 Å and FeAl₃Si₂ ending in Al₂Si₂, Fe₂ at 1.1 Å, Al₂Si₂ at 2.0 Å, which ranks 0.46 J/m² behind: contact potential +1.08 eV and work of separation 1.81 J/m², with a bare work function of 3.15 eV for BaNb₄O₆, a bare work function of 4.23 eV for FeAl₃Si₂ and Al–O nearest across (its joined cell's furthest atom, of Si, moved 0.21 Å)", "another pair of endings ties with the first, in this ranking or in the potential's alone, so its values could have come first"], "bonding": "shortest distance across 1.77 Å (Al–O, the film's atom first); contacts within 1.17 times their covalent radii and 0.7 Å of both atoms' shortest: Al–O 5.7 per nm² at 1.77 Å, Al–Ba 5.7 per nm² at 3.53 Å, Si–Ba 5.7 per nm² at 3.64–3.65 Å", "structure": {"cell_A": [[4.181, 4.181, 0.0], [-4.181, 4.181, 0.0], [0.0, 0.0, 43.2]], "symbols": "O O Nb Nb Nb O Nb O O Ba O O O Nb Nb Nb O Nb O O Ba O O O Nb Nb Nb O Nb O O Ba O O O Nb Nb Nb O Nb O O Ba O Al Al Si Si Fe Fe Si Si Al Al Al Al Al Al Si Si Fe Fe Si Si Al Al Al Al Al Al Si Si Fe Fe Si Si Al Al Al Al", "substrate_atoms": 44, "positions_from_the_learned_potential_A": [[0.0, 2.09, 7.05], [-2.09, 4.18, 7.05], [-2.08, 6.28, 7.17], [0.0, 2.09, 9.11], [-2.09, 4.17, 9.11], [-4.18, 4.18, 9.21], [-2.09, 6.27, 11.19], [0.0, 2.09, 11.26], [-2.09, 4.18, 11.27], [0.0, 0.0, 13.24], [2.09, 2.09, 13.24], [0.0, 2.09, 15.23], [-2.09, 4.18, 15.23], [2.09, 2.09, 15.32], [-0.0, 2.09, 17.34], [-2.09, 4.18, 17.34], [-0.0, 8.36, 17.37], [2.08, 2.1, 19.33], [-0.0, 2.1, 19.46], [-2.09, 4.18, 19.47], [-4.15, 4.18, 21.32], [2.0, 2.11, 21.54], [0.0, 6.27, 7.05], [2.09, 4.18, 7.05], [-2.08, 2.1, 7.17], [0.0, 6.27, 9.11], [2.09, 4.17, 9.11], [0.0, 4.18, 9.21], [-2.09, 2.09, 11.19], [0.0, 6.27, 11.26], [2.09, 4.18, 11.27], [0.0, 4.18, 13.24], [-2.09, 2.09, 13.24], [0.0, 6.27, 15.23], [2.09, 4.18, 15.23], [-2.09, 2.09, 15.32], [0.01, 6.27, 17.34], [2.09, 4.19, 17.34], [-0.0, 4.18, 17.37], [2.1, 6.26, 19.33], [-0.0, 6.27, 19.47], [2.1, 4.18, 19.46], [-0.01, 4.21, 21.32], [2.11, 6.19, 21.54], [-0.01, 2.94, 36.15], [2.91, 4.19, 36.15], [-0.02, 5.5, 35.88], [-2.88, 4.19, 35.88], [-2.09, 6.25, 35.07], [2.05, 6.3, 35.08], [-0.07, 1.37, 34.19], [1.34, 4.14, 34.19], [-0.09, 7.2, 33.99], [-1.19, 4.12, 33.99], [1.98, 2.0, 32.74], [1.98, 6.19, 32.74], [-0.13, 1.06, 31.45], [1.04, 4.08, 31.45], [-0.13, 6.87, 31.29], [-1.5, 4.07, 31.29], [1.94, 1.97, 30.38], [1.94, 6.15, 30.38], [-0.13, 2.69, 29.47], [2.68, 4.07, 29.47], [-0.13, 5.24, 29.31], [-3.14, 4.08, 29.31], [2.01, 6.19, 28.02], [1.99, 2.04, 28.02], [-0.06, 2.99, 26.71], [2.97, 4.14, 26.71], [-0.06, 5.53, 26.57], [-2.85, 4.15, 26.57], [2.05, 2.1, 25.68], [2.07, 6.26, 25.69], [0.01, 1.33, 24.73], [1.3, 4.2, 24.72], [0.02, 7.11, 24.59], [-1.27, 4.2, 24.59], [2.03, 2.21, 23.29], [2.2, 6.16, 23.29]], "relaxed_positions_A": [[0.0, 2.09, 7.05], [-2.09, 4.18, 7.05], [-2.08, 6.28, 7.17], [0.0, 2.09, 9.11], [-2.09, 4.17, 9.11], [-4.18, 4.18, 9.21], [-2.09, 6.27, 11.19], [0.0, 2.09, 11.26], [-2.09, 4.18, 11.27], [0.0, 0.0, 13.24], [2.09, 2.09, 13.24], [0.0, 2.09, 15.23], [-2.09, 4.18, 15.23], [2.09, 2.09, 15.32], [0.0, 2.09, 17.33], [-2.09, 4.18, 17.34], [0.0, 8.36, 17.34], [2.08, 2.09, 19.32], [-0.0, 2.1, 19.45], [-2.09, 4.18, 19.46], [-4.16, 4.19, 21.3], [2.03, 2.1, 21.51], [0.0, 6.27, 7.05], [2.09, 4.18, 7.05], [-2.08, 2.1, 7.17], [0.0, 6.27, 9.11], [2.09, 4.17, 9.11], [0.0, 4.18, 9.21], [-2.09, 2.09, 11.19], [0.0, 6.27, 11.26], [2.09, 4.18, 11.27], [0.0, 4.18, 13.24], [-2.09, 2.09, 13.24], [0.0, 6.27, 15.23], [2.09, 4.18, 15.23], [-2.09, 2.09, 15.32], [-0.0, 6.27, 17.34], [2.09, 4.18, 17.33], [-0.0, 4.18, 17.34], [2.09, 6.27, 19.32], [-0.0, 6.27, 19.46], [2.1, 4.18, 19.45], [0.0, 4.2, 21.3], [2.1, 6.21, 21.51], [-0.0, 2.93, 36.18], [2.92, 4.18, 36.19], [-0.01, 5.49, 35.91], [-2.88, 4.18, 35.91], [-2.08, 6.24, 35.11], [2.05, 6.29, 35.12], [-0.06, 1.36, 34.22], [1.35, 4.13, 34.22], [-0.08, 7.19, 34.03], [-1.18, 4.11, 34.03], [1.99, 1.99, 32.77], [1.99, 6.18, 32.78], [-0.13, 1.05, 31.49], [1.05, 4.07, 31.49], [-0.13, 6.86, 31.33], [-1.5, 4.06, 31.33], [1.94, 1.95, 30.42], [1.95, 6.14, 30.42], [-0.13, 2.68, 29.51], [2.68, 4.06, 29.51], [-0.13, 5.23, 29.34], [-3.13, 4.07, 29.35], [2.02, 6.18, 28.04], [1.99, 2.03, 28.03], [-0.04, 2.96, 26.7], [2.95, 4.14, 26.7], [-0.04, 5.53, 26.55], [-2.84, 4.15, 26.55], [2.06, 2.1, 25.7], [2.09, 6.25, 25.7], [0.01, 1.34, 24.69], [1.33, 4.19, 24.69], [0.01, 7.13, 24.6], [-1.24, 4.2, 24.61], [2.01, 2.17, 23.28], [2.16, 6.18, 23.28]], "largest_force_eV_per_A": 0.036}, "run_times": ["structure search with the learned potential PET-MAD and D3 (80 atoms): 141 s on 16 vCPUs (Intel Xeon).", "r²SCAN+rVV10 relaxation of a slab in our DFT code, 8 runs (36 to 80 atoms): 59 to 507 s each on 16 vCPUs (AMD EPYC, Intel Xeon).", "r²SCAN+rVV10 single point of a slab in our DFT code, 8 runs (36 to 80 atoms): 34 to 349 s each on 16 vCPUs (AMD EPYC, Intel Xeon)."]}